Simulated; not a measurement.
{"formula": "BaCa2Au4", "space_group": "Immm", "property": "electric field gradients and quadrupole couplings", "method": {"name": "r²SCAN", "program": "dft", "known_error": "These runs use's own PAW data, which differ from the ground state's."}, "notes": ["The gradients are for atoms at rest. Vzz is the tensor's principal value of largest size. A coupling is the size of eQVzz/h, for the isotope's tabulated quadrupole moment Q (Stone, IAEA, INDC(NDS)-0833, 2021). A site's number counts its element's sites in the structure's order.", "Spin–orbit coupling is left out, which can move the gradients at and beside Au. In our tests it moved some heavy elements' by next to nothing, and Bi's in Bi₂Se₃ by over half."], "caution": "Some of these results are doubtful; see the notes after them.", "structure": {"cell": {"a": 4.099, "b": 4.575, "c": 19.869}, "sites": [["Ba", "2a", 0, 0, 0], ["Ca", "4j", 0.5, 0, 0.3118], ["Au", "4i", 0, 0, 0.4274], ["Au", "4j", 0.5, 0, 0.1591]], "relaxed_in": "r²SCAN", "starting_structure": "a calculated one from the Alexandria database"}, "values": {"sites": {"Ba": {"Vzz_1e21_V_per_m2": -2.32, "asymmetry": 0.57, "isotope": "137Ba", "quadrupole_coupling_size_MHz": 13.3, "highest_NQR_line_MHz": 6.97}, "Ca": {"Vzz_1e21_V_per_m2": 0.62, "asymmetry": 0.7, "isotope": "43Ca", "quadrupole_coupling_size_MHz": 0.612, "highest_NQR_line_MHz": 0.124}, "Au1": {"Vzz_1e21_V_per_m2": 24.2, "asymmetry": 0.71, "Vzz_axis": "along a", "isotope": "197Au", "quadrupole_coupling_size_MHz": 319, "highest_NQR_line_MHz": 173}, "Au2": {"Vzz_1e21_V_per_m2": 14.3, "asymmetry": 0.68, "Vzz_axis": "along a", "isotope": "197Au", "quadrupole_coupling_size_MHz": 189, "highest_NQR_line_MHz": 102}}}, "ground_state": {"method": "r²SCAN", "program": "dft", "energy_above_hull_meV_per_atom": 2, "magnetic_order": "none"}, "notes_on_the_results": {"notes": ["By Löwdin's projections in the DFT code, Au1's d orbitals hold 9.73 electrons, and dxy + dx²−y² − (dxz + dyz)/2 − dz² is 0.00, with z along the axis of Vzz; Au2's d orbitals hold 9.73 electrons, and dxy + dx²−y² − (dxz + dyz)/2 − dz² is −0.02, with z along the axis of Vzz. These counts move charge from anions to cations, so they compare only between sites with like neighbours, and to about 0.03 electron. A positive imbalance makes Vzz more positive, but uneven p orbitals, which aren't counted, often outweigh it.", "The gradient at Au1 and Au2 is less sure than the known error says. Those of linear gold(I) were 11 to 38% too small, and those of square-planar gold(III) up to 1.9 mm/s off, most of all where the measured one is near zero.", "At Ba and Ca, a coarser mesh of k-points may change the gradient by up to a quarter, or by 0.04 × 10²¹ V/m² where it is small."]}, "run_times": {"this_property": ["r²SCAN single point with electric field gradients (7 atoms, 2,160 k-points): 82 s on 4 vCPUs (Intel Xeon).", "r²SCAN single point with electric field gradients on a coarser k-mesh as a check (7 atoms, 1,024 k-points): 68 s on 4 vCPUs (Intel Xeon).", "r²SCAN single point (7 atoms, 480 k-points): 30 s on 4 vCPUs (AMD EPYC).", "Together these used 12 vCPU-minutes."]}}